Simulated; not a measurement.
{"subject": "A step of wet etching: the Si–O bond of SiF₃–OSiH₃, attacked in water by F⁻, with no further water molecules", "context": "The cluster is a free molecule that stands for one site of SiO₂, with no lattice to hold it. The etchant is met in ammonium fluoride and buffered HF. Clusters and etchants are crossed systematically, so this needn't be a workable etch, and one step's rate isn't a film's etch rate.", "cluster_smiles": "F[Si:1](F)(F)[O:2][SiH3]", "etchant_smiles": "[F-:3]", "numbered_atoms": "1 is the centre, 2 leaves it, and 3 or an atom like it attacks. Protons on N, O, S and halogens are free to move, so the names are of the starting forms.", "total_charge": -1, "method": {"search": "A learned potential (OrbMol-v2), with a correction for the solvent that we fitted to DFT, searched at random for the complexes, intermediates and saddles, with protons passing directly or by way of the other molecules. It kept only paths on which the named etchant breaks the named bond, though a water may bind the centre too, and which leave the cluster's other bonds whole. So an attack by another of the molecules, on another bond or on a capping group may be faster. Most of that search ran on a quicker network that we taught to copy the potential, which then refined the lowest. All structures are closed shells, so no path by way of radicals, or of the solid's own electrons and holes, was searched.", "structures_and_vibrations": "B3LYP-D4 in PySCF, in a C-PCM continuum of water with SMD's radii (but at least 2 Å for metals), then converged the lowest candidates, followed each saddle downhill to both its ends by relaxations in short steps, and gave the vibrations, by differences of its forces. Its basis is def2-SVP on H to F, and def2-TZVP on heavier atoms without the main groups' f functions, with diffuse functions on N, chalcogens and halogens. Every structure, vibration and energy here is from DFT or beyond. ", "energies": "Final energies are single points by PySCF, in the def2-TZVPD basis with density fitting, in SMD's continuum of water at 25 °C, with SMD18's radii for Br and I and at least 2 Å for each metal. Elements past Kr have def2's scalar-relativistic core potentials, and there is no other relativity, no spin–orbit coupling and no counterpoise correction. The second continuum is C-PCM, with 1.2 times the van der Waals radii (1.32 Å for H, and at least 2.4 Å for metals) and no surface tensions. The values in a vacuum are on the same structures. There most ions with two or more negative charges don't bind their last electrons, which only the basis holds in. CCSD(T) is a composite estimate of its basis limit in a vacuum, with ωB97M-V's solvation energy added: Hartree–Fock in quadruple zeta, MP2's correlation extrapolated from triple and quadruple zeta (both by PySCF), and Psi4's DLPNO-CCSD(T) less its local MP2 in triple zeta, with its normal cut-offs, but for a tight one on pairs and looser ones on triples. The bases are jun-cc-pV(n+d)Z for H, B to F and Al to Cl, cc-pwCVnZ for the d block, and aug-cc-pwCVnZ less its highest diffuse shell for the heavier p block, with core potentials from Cu on. The d block's outer cores and the heavier p block's d shells are correlated, and other cores are frozen. On 14 small reactions of ours, the local approximation was 0.014 eV (0.6% of their mean size) from canonical CCSD(T) on average, and at most 0.04 eV (3%), and bound every complex a little too weakly.", "charges_and_bond_orders": "Charges, Wiberg's bond orders (both in intrinsic atomic orbitals) and frontier levels are ωB97M-V's in SMD. Atoms are numbered by their lines in that point's own structure, and angles are in degrees.", "free_energies": "A free energy adds to each method's energy the zero-point and thermal terms of a rigid rotor and harmonic oscillator, with Grimme's free-rotor entropy for soft modes, at 1 mol/L. Each state is the lowest arrangement that was found for it, with no symmetry number or entropy of conformers, so values are for one bond. Changes of conformer and of hydrogen bonds, the moves of protons away from an intermediate's centre or within the reactants' and products' complexes, and a metal's uptake of water are all taken to be fast.", "barriers_and_rates": "The barrier is the largest rise in free energy along the path, from the separate reactants, their complex, or any intermediate that is reached before that rise's top. B3LYP-D4, with estimated thermal terms, judges which minima off the path are so reached. But where such a minimum seemed deep enough to raise the barrier, and its way in lay within about 30 kJ/mol of that top, ωB97M-V at 25 °C settles it for all methods. Every method's barrier is along the path that is lowest by ωB97M-V, which needn't be its own lowest. Rates are Eyring's, with no tunnelling or recrossing. The continuum is that of pure water at 25 °C at every temperature, which is a rough stand-in for a hot or concentrated bath, and its own entropy is counted in the energy. Bringing molecules together costs a gas's entropy here, so a barrier from the separate reactants probably grows too fast with temperature, by roughly 15 kJ/mol in 100 K, and these rates give no reliable activation energy."}, "known_errors": "These calculations missed their check against measurements, in every method. On 31 measured rates of molecules in water, ωB97M-V's barriers are 13 kJ/mol (17%) off on average, which is over a hundredfold in rate. It orders 49 of 53 clearly different pairs of molecules' rates rightly, but its differences are about as far off as the measured ones are large. Against 19 etch rates of Si, Ge and their compounds, each taken as one site's barrier, it's 27 kJ/mol (30%) off, and orders only 16 of 21 clear pairs rightly, so it doesn't predict selectivities. Its 22 activation energies are 30 kJ/mol (51%) too low on average. No molecule tested an oxidation, fluoride's attack on Si, or any bond of Si or Ge but Si–O, and nothing tested HfO₂, ZrO₂, a low-k film or any III–V compound but AlN. For Si–O bonds, ωB97M-V's barriers are 13 kJ/mol (19%) too high on average for four methylsiloxanes with H₃O⁺ and OH⁻, but 30 (30%) too low against six etch rates of silica. The continuum alone hydrates a small ion too weakly, so with few waters the separate reactants lie too high, by tens of kJ/mol where there are none, and the levels above them are too low. The barrier can still be much higher, with so little water to carry a proton or hydrate the group that leaves. In our own tests, three new searches in place of the one, with an earlier and less thorough way of following them up, moved 102 barriers by 4 kJ/mol (6%) on average, 13 of them by over 10, and by at most 26. Converging and vibrating the structures again in a triple-zeta basis on every atom moved 21 smaller cases' barriers by 1.2 kJ/mol (1.4%) on average, and by at most 4. The forces leave out the grid's response. Adding it, on a finer grid, moved 34 structures' free energies by 0.3 kJ/mol on average (0.4% of a typical barrier), and by at most 3.", "separate_reactants": {"about": "The zero of every level is the cluster alone at 1 mol/L, and the etchant together with its waters at 1 mol/L, each in the continuum.", "cluster": {"centre": "Si2", "centre's_charge": 2.16, "centre's_neighbours": [{"atoms": "Si2–O5", "group": "O(Si), which leaves", "length_ang": 1.569, "bond_order": 0.81, "charge": -1.02, "hydrogen_bonds_accepted": 0}, {"atoms": "Si2–F1", "group": "F", "length_ang": 1.585, "bond_order": 0.66, "charge": -0.57, "hydrogen_bonds_accepted": 0, "angle_from_the_leaving_atom": 112}, {"atoms": "Si2–F3", "group": "F", "length_ang": 1.586, "bond_order": 0.66, "charge": -0.57, "hydrogen_bonds_accepted": 0, "angle_from_the_leaving_atom": 112}, {"atoms": "Si2–F4", "group": "F", "length_ang": 1.586, "bond_order": 0.66, "charge": -0.57, "hydrogen_bonds_accepted": 0, "angle_from_the_leaving_atom": 112}], "highest_filled_eV": -11.712, "lowest_empty_eV": 0.612}, "etchant_with_its_waters": {"molecules": "F⁻", "highest_filled_eV": -10.196}}, "mechanism": "associative: the centre takes a new group, and the bond breaks afterwards", "lowest_path_found": [{"point": "the reactants' complex", "molecules": "Si₂H₃OF₃ + F⁻", "free_energy_at_25_C_kJ_per_mol": {"ωB97M-V": 16.3, "PBE0-D3(BJ)": 17.3, "r²SCAN-D4": 14.0, "LC-ωPBE-D3(BJ)": 18.5, "CCSD(T)": 17.4, "ωB97M-V in C-PCM": 17.4}, "energy_without_thermal_terms_by_ωB97M-V_kJ_per_mol": -4.0, "centre": "Si2", "centre's_charge": 2.14, "centre's_neighbours": [{"atoms": "Si2–O5", "group": "O(Si), which leaves", "length_ang": 1.575, "bond_order": 0.8, "charge": -1.02, "hydrogen_bonds_accepted": 0}, {"atoms": "Si2–F1", "group": "F", "length_ang": 1.584, "bond_order": 0.66, "charge": -0.57, "hydrogen_bonds_accepted": 0, "angle_from_the_leaving_atom": 111}, {"atoms": "Si2–F3", "group": "F", "length_ang": 1.584, "bond_order": 0.66, "charge": -0.57, "hydrogen_bonds_accepted": 0, "angle_from_the_leaving_atom": 111}, {"atoms": "Si2–F4", "group": "F", "length_ang": 1.585, "bond_order": 0.66, "charge": -0.57, "hydrogen_bonds_accepted": 0, "angle_from_the_leaving_atom": 112}], "imaginary_modes_counted_as_real_per_cm": ["33i"]}, {"point": "saddle 1", "what": "Between the two ends of its descents, Si2–F7 forms.", "unstable_mode_per_cm": "29i", "that_mode_mostly_changes": ["Si2–F7"], "free_energy_at_25_C_kJ_per_mol": {"ωB97M-V": 18.1, "PBE0-D3(BJ)": 20.1, "r²SCAN-D4": 15.0, "LC-ωPBE-D3(BJ)": 22.0, "CCSD(T)": 19.4, "ωB97M-V in C-PCM": 19.8}, "energy_without_thermal_terms_by_ωB97M-V_kJ_per_mol": -5.7, "centre": "Si2", "centre's_charge": 2.14, "centre's_neighbours": [{"atoms": "Si2–O5", "group": "O(Si), which leaves", "length_ang": 1.582, "bond_order": 0.78, "charge": -1.02, "hydrogen_bonds_accepted": 0}, {"atoms": "Si2–F1", "group": "F", "length_ang": 1.584, "bond_order": 0.66, "charge": -0.57, "hydrogen_bonds_accepted": 0, "angle_from_the_leaving_atom": 110}, {"atoms": "Si2–F3", "group": "F", "length_ang": 1.584, "bond_order": 0.66, "charge": -0.57, "hydrogen_bonds_accepted": 0, "angle_from_the_leaving_atom": 110}, {"atoms": "Si2–F4", "group": "F", "length_ang": 1.583, "bond_order": 0.66, "charge": -0.57, "hydrogen_bonds_accepted": 0, "angle_from_the_leaving_atom": 109}, {"atoms": "Si2–F7", "group": "F", "length_ang": 3.246, "bond_order": 0.05, "charge": -0.97, "hydrogen_bonds_accepted": 0, "angle_from_the_leaving_atom": 179}], "other_imaginary_modes_counted_as_real_per_cm": ["40i"]}, {"point": "intermediate 1", "what": "an adduct", "molecules": "Si₂H₃OF₄⁻", "free_energy_at_25_C_kJ_per_mol": {"ωB97M-V": -114.6, "PBE0-D3(BJ)": -110.5, "r²SCAN-D4": -120.9, "LC-ωPBE-D3(BJ)": -107.9, "CCSD(T)": -114.3, "ωB97M-V in C-PCM": -113.4}, "energy_without_thermal_terms_by_ωB97M-V_kJ_per_mol": -147.1, "centre": "Si2", "centre's_charge": 2.05, "centre's_neighbours": [{"atoms": "Si2–O5", "group": "O(Si), which leaves", "length_ang": 1.653, "bond_order": 0.68, "charge": -1.03, "hydrogen_bonds_accepted": 0}, {"atoms": "Si2–F1", "group": "F", "length_ang": 1.705, "bond_order": 0.51, "charge": -0.64, "hydrogen_bonds_accepted": 0, "angle_from_the_leaving_atom": 92}, {"atoms": "Si2–F3", "group": "F", "length_ang": 1.64, "bond_order": 0.59, "charge": -0.61, "hydrogen_bonds_accepted": 0, "angle_from_the_leaving_atom": 120}, {"atoms": "Si2–F4", "group": "F", "length_ang": 1.688, "bond_order": 0.52, "charge": -0.65, "hydrogen_bonds_accepted": 0, "angle_from_the_leaving_atom": 92}, {"atoms": "Si2–F7", "group": "F", "length_ang": 1.64, "bond_order": 0.59, "charge": -0.61, "hydrogen_bonds_accepted": 0, "angle_from_the_leaving_atom": 120}]}, {"point": "held point 1", "what": "No lower saddle was found for this part, in which Si2–O5 breaks. In its place this is the structure relaxed with Si2–O5 held apart, from which DFT falls to the bonded side when it's let go.", "force_left_on_that_bond_eV_per_ang": 0.1, "free_energy_at_25_C_kJ_per_mol": {"ωB97M-V": 33.1, "PBE0-D3(BJ)": 34.8, "r²SCAN-D4": 21.1, "LC-ωPBE-D3(BJ)": 46.6, "CCSD(T)": 27.9, "ωB97M-V in C-PCM": 51.2}, "energy_without_thermal_terms_by_ωB97M-V_kJ_per_mol": 10.0, "centre": "Si2", "centre's_charge": 2.2, "centre's_neighbours": [{"atoms": "Si2–O5", "group": "O(Si), which leaves", "length_ang": 3.367, "bond_order": 0.04, "charge": -1.24, "hydrogen_bonds_accepted": 0}, {"atoms": "Si2–F1", "group": "F", "length_ang": 1.571, "bond_order": 0.68, "charge": -0.55, "hydrogen_bonds_accepted": 0, "angle_from_the_leaving_atom": 73}, {"atoms": "Si2–F3", "group": "F", "length_ang": 1.572, "bond_order": 0.68, "charge": -0.56, "hydrogen_bonds_accepted": 0, "angle_from_the_leaving_atom": 71}, {"atoms": "Si2–F4", "group": "F", "length_ang": 1.571, "bond_order": 0.68, "charge": -0.56, "hydrogen_bonds_accepted": 0, "angle_from_the_leaving_atom": 73}, {"atoms": "Si2–F7", "group": "F", "length_ang": 1.578, "bond_order": 0.67, "charge": -0.56, "hydrogen_bonds_accepted": 0, "angle_from_the_leaving_atom": 179}]}, {"point": "the products' complex", "molecules": "SiF₄ + SiH₃O⁻", "free_energy_at_25_C_kJ_per_mol": {"ωB97M-V": 33.0, "PBE0-D3(BJ)": 34.0, "r²SCAN-D4": 21.7, "LC-ωPBE-D3(BJ)": 45.8, "CCSD(T)": 28.0, "ωB97M-V in C-PCM": 53.4}, "energy_without_thermal_terms_by_ωB97M-V_kJ_per_mol": 12.2, "centre": "Si2", "centre's_charge": 2.21, "centre's_neighbours": [{"atoms": "Si2–O5", "group": "O(Si), which leaves", "length_ang": 4.093, "bond_order": 0, "charge": -1.25, "hydrogen_bonds_accepted": 0}, {"atoms": "Si2–F1", "group": "F", "length_ang": 1.571, "bond_order": 0.68, "charge": -0.55, "hydrogen_bonds_accepted": 0}, {"atoms": "Si2–F3", "group": "F", "length_ang": 1.576, "bond_order": 0.68, "charge": -0.56, "hydrogen_bonds_accepted": 0}, {"atoms": "Si2–F4", "group": "F", "length_ang": 1.572, "bond_order": 0.68, "charge": -0.56, "hydrogen_bonds_accepted": 0}, {"atoms": "Si2–F7", "group": "F", "length_ang": 1.571, "bond_order": 0.68, "charge": -0.56, "hydrogen_bonds_accepted": 0}]}], "barrier": {"at_25_C_kJ_per_mol": {"ωB97M-V": 147.7, "PBE0-D3(BJ)": 145.3, "r²SCAN-D4": 142.6, "LC-ωPBE-D3(BJ)": 154.6, "CCSD(T)": 142.3, "ωB97M-V in C-PCM": 166.8}, "range_over_the_methods_kJ_per_mol": 24.5, "that_range_as_percent_of_ωB97M-V's_barrier": 17, "by_ωB97M-V_it_runs": "from intermediate 1 to held point 1", "its_parts_by_ωB97M-V_kJ_per_mol": {"energy_in_a_vacuum": 196.5, "the_continuum": -39.4, "zero_point_energy": -6.3, "thermal_enthalpy": 1.4, "minus_T_times_entropy": -4.6}, "the_same_rise_by_the_structures'_B3LYP-D4_kJ_per_mol": 160.0}, "rates": [{"celsius": 25, "barrier_by_ωB97M-V_kJ_per_mol": 147.7, "log10_of_the_rate_per_second_with_1_mol_per_L_of_etchant": {"ωB97M-V": -13.1, "PBE0-D3(BJ)": -12.7, "r²SCAN-D4": -12.2, "LC-ωPBE-D3(BJ)": -14.3, "CCSD(T)": -12.1, "ωB97M-V in C-PCM": -16.4}, "log10_of_the_dilute_rate_constant_from_the_separate_reactants_by_ωB97M-V_L_per_mol_s": 7.0}, {"celsius": 80, "barrier_by_ωB97M-V_kJ_per_mol": 147.2, "log10_of_the_rate_per_second_with_1_mol_per_L_of_etchant": {"ωB97M-V": -8.9, "PBE0-D3(BJ)": -8.6, "r²SCAN-D4": -8.1, "LC-ωPBE-D3(BJ)": -9.9, "CCSD(T)": -8.1, "ωB97M-V in C-PCM": -11.6}}], "net_reaction": {"about": "That bond's reaction with the neutral reagent, between separate molecules in the continuum with no explicit water, each at 1 mol/L but for water, which is pure. Against eight measured equilibria, ωB97M-V's net reactions are 28 kJ/mol (109%) too favourable for the four in which HF replaces a borate's OH, and 6 (47%) off on average for the rest. Against the NBS tables (Wagman et al., J. Phys. Chem. Ref. Data 11, Suppl. 2, 1982), ωB97M-V in SMD hydrates a lone HF 14 kJ/mol (43%) too weakly, and a water 4 kJ/mol (16%) too strongly, which by itself makes the side with HF too high.", "smiles": "F + F[Si](F)(F)O[SiH3] >> F[Si](F)(F)F + O[SiH3]", "free_energy_at_25_C_kJ_per_mol": {"ωB97M-V": -10.3, "PBE0-D3(BJ)": -9.0, "r²SCAN-D4": -14.7, "LC-ωPBE-D3(BJ)": -5.9, "CCSD(T)": -10.4, "ωB97M-V in C-PCM": -7.1}, "energy_without_thermal_terms_by_ωB97M-V_kJ_per_mol": -5.2}, "starts_in_the_search": 12421, "doubts": ["Some of these results are doubtful; see the notes after them."], "series": ["Si–OSiH₃, with OH or F on the centre, in which what changes is the number of F groups on the centre", "Si–OSiH₃, with F or OSiH₃ on the centre, in which what changes is the number of OSiH₃ groups on the centre", "SiF₃ bound to another Si through O, in which what changes is the group that leaves", "Si–OSiH₃, with F or CH₃ on the centre, in which what changes is the number of CH₃ groups on the centre", "SiF₃ bound to SiH₃ through a bridge, in which what changes is the bridge", "SiF₃–OSiH₃ with each etchant"], "structures_ang": {"the separate cluster": ["F -0.840 -1.371 2.127", "Si -1.008 -0.107 1.184", "F -0.867 1.173 2.108", "F -2.503 -0.129 0.655", "O 0.038 -0.112 0.014", "Si 1.081 0.096 -1.262", "H 1.416 1.532 -1.351", "H 0.395 -0.367 -2.486", "H 2.287 -0.714 -0.989"], "the reactants' complex": ["F 1.867 -0.858 0.934", "Si 0.422 -0.914 0.288", "F -0.492 -1.792 1.238", "F 0.543 -1.670 -1.100", "O -0.172 0.533 0.110", "Si -0.854 1.945 -0.433", "F 1.810 -4.246 0.704", "H -2.237 2.009 0.083", "H -0.844 1.929 -1.912", "H -0.043 3.065 0.088"], "saddle 1": ["F -1.643 0.113 1.403", "Si -0.110 0.298 1.051", "F 0.230 1.844 1.005", "F 0.769 -0.400 2.167", "O 0.209 -0.369 -0.347", "Si 0.298 -0.710 -1.966", "F -0.726 1.651 3.937", "H 1.407 -1.668 -2.161", "H -0.989 -1.306 -2.388", "H 0.556 0.548 -2.700"], "intermediate 1": ["F 1.116 0.365 1.254", "Si -0.225 1.192 0.600", "F 0.777 2.428 0.202", "F -1.532 2.093 0.027", "O -0.524 -0.021 -0.483", "Si 0.181 -1.473 -0.828", "F -0.920 1.168 2.085", "H 1.590 -1.298 -1.257", "H 0.130 -2.385 0.340", "H -0.594 -2.070 -1.941"], "held point 1": ["F -1.592 0.547 0.063", "Si -1.305 -0.033 1.494", "F -0.503 0.997 2.370", "F -0.558 -1.413 1.420", "O 1.672 0.531 0.027", "Si 1.340 0.054 -1.456", "F -2.696 -0.284 2.196", "H 2.554 -0.291 -2.281", "H 0.609 1.072 -2.292", "H 0.479 -1.179 -1.541"], "the products' complex": ["F 0.716 -1.636 0.273", "Si -0.841 -1.767 0.118", "F -1.253 -3.234 0.522", "F -1.267 -1.532 -1.377", "O 0.942 1.641 1.519", "Si 0.855 1.785 -0.064", "F -1.593 -0.770 1.071", "H 0.516 3.169 -0.551", "H 2.119 1.427 -0.799", "H -0.194 0.916 -0.712"]}, "notes_on_the_results": {"doubts": ["For saddle 1: the surface is so flat that the vibrations don't confirm it as a saddle.", "The highest point of the climb is held point 1, and no saddle, so the barrier is only a rough one."]}, "run_times": ["search by a learned potential (OrbMol-v2) plus a model of solvation (10 atoms): 605 s on 16 vCPUs (AMD EPYC).", "convergence of saddles, with the descents to their ends, by B3LYP-D4 in C-PCM water, in PySCF, 2 runs (10 atoms): 171 to 314 s each on 4 vCPUs (Intel Xeon).", "relaxation of the lowest candidates by B3LYP-D4 in C-PCM water, in PySCF, 8 runs (1 to 10 atoms): 10 to 291 s each on 4 vCPUs (AMD EPYC, Intel Xeon).", "vibrations by B3LYP-D4 in C-PCM water, in PySCF, 9 runs (2 to 10 atoms): 7 to 236 s each on 4 vCPUs (AMD EPYC, Intel Xeon).", "search by a learned potential (OrbMol-v2) plus a model of solvation, 4 runs (2 to 9 atoms): 11 to 175 s each on 4 vCPUs (AMD EPYC, Intel Xeon).", "def2-TZVPD single points in PySCF, in four functionals in SMD water, and in ωB97M-V also in C-PCM and a vacuum, 10 runs (1 to 10 atoms): 8 to 174 s each on 4 vCPUs (AMD EPYC, Intel Xeon)."]}